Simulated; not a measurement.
{"formula": "Sr2AuUS5", "space_group": "Cmc2_1", "property": "plasma frequency and Fermi velocity", "method": {"name": "r²SCAN", "program": "The DFT code and BoltzTraP2 26.3.1", "known_error": "In our tests on 28 metals, its plasma frequencies missed the measured ones by 13% in the median and were mostly too high, most of all in the magnets Fe and FeSn, at 1.7 and 2.6 times the measured."}, "notes": ["BoltzTraP2 interpolated the bands from 273 irreducible k-points. The sums over the Fermi surface are at 300 K, without spin–orbit coupling. The plasma frequency is Drude's, unscreened. All electrons are taken to have one mean free path λ, which isn't calculated. Correlations that make electrons heavier are left out.", "In reality an actinide's 5f bands are much changed by spin–orbit coupling and by correlation, which are left out, so these figures are only a rough guide wherever those bands reach the Fermi level.", "These are the figures of the magnetic order that is given, and can change much with that order.", "The remaining notes are on the crystal's structure and ground state.", "A partly filled 5f shell has several states in r²SCAN, and a calculation can end in one that is up to 0.1 eV per atom above the lowest, with another gap and another ranking of the magnetic orders.", "The ground state's moments on uranium are the spins alone, without the orbital moments that spin–orbit coupling brings. The real moments on uranium, and their order, may be quite different, or they may vanish.", "r²SCAN puts the filled 5f levels of uranium too high and the empty ones too low, which can close a gap, and then makes its magnetic order unreliable.", "r²SCAN can give a metal moments that are too large, or that the real one lacks, and can choose the wrong order."], "caution": "Some of these results are doubtful; see the notes after them.", "structure": {"cell": {"a": 4.031, "b": 17.471, "c": 12.382}, "sites": [["Sr", "4a", 0, 0.1086, 0], ["Sr", "4a", 0, 0.1189, 0.3667], ["Au", "4a", 0, 0.4523, 0.2402], ["U", "4a", 0, 0.2039, 0.6714], ["S", "4a", 0, 0.057, 0.6294], ["S", "4a", 0, 0.2885, 0.0268], ["S", "4a", 0, 0.2969, 0.3164], ["S", "4a", 0, 0.3533, 0.6791], ["S", "4a", 0, 0.4982, 0.92]], "relaxed_in": "r²SCAN", "starting_structure": "a calculated one from the Alexandria database"}, "values": {"plasma_frequency_eV": 1.28, "rms_fermi_velocity_1e5_m_per_s": 2.15, "resistivity_times_mean_free_path_1e-16_ohm_m2": 73.0, "lowest_plasma_frequency_eV": 0.09, "highest_plasma_frequency_eV": 1.77, "resistivity_times_mean_free_path_along_best_axis_1e-16_ohm_m2": 35.4, "resistivity_times_mean_free_path_along_worst_axis_1e-16_ohm_m2": null, "spin_polarisation_of_current_percent": 16}, "ground_state": {"method": "r²SCAN", "program": "dft", "energy_above_hull_meV_per_atom": 54, "magnetic_order": "ferromagnetic", "kind_of_order_is_decided_in_this_method": false}, "notes_on_the_results": {"notes": ["The plasma frequency is 1.77 eV along a, 1.32 along c and 0.09 along b, with a root mean square of 1.28.", "The resistivity times λ is 35.4 × 10⁻¹⁶ Ω m² along a, 78.2 along c and 11000 along b, with a harmonic mean of 73.0. A product of over 999 isn't given as a value, since it is only rough, and the k-mesh's noise can make it far too low.", "The mean plasma frequency is 0.97 eV for the majority spin and 0.83 eV for the minority spin, which add in squares. In these sums the two spins have 0.26 and 0.07 states per eV and atom, with root-mean-square velocities of 1.85 and 3.01 × 10⁵ m/s. With one relaxation time, the current's spin polarisation is 16%, in favour of the majority spin.", "A plasma frequency under 0.2 eV may be mostly the k-mesh's noise.", "The remaining notes are on the crystal's structure and ground state.", "The magnetic order is undecided, since the lowest states are too close to rank with confidence."]}, "run_times": {"this_property": ["r²SCAN single point with band energies, 5 runs (18 atoms, 192 k-points, spin-polarised): from 77 s (bands at 48 k-points) to 3.8 min (bands at 320 k-points) on 16 vCPUs, summing to 12 min.", "BoltzTraP2, band interpolation and Boltzmann transport, 3 runs (18 atoms, 10 bands): from 3 s (48 irreducible k-points) to 5 s (106 irreducible k-points) on 4 vCPUs (Intel Xeon), summing to 11 s.", "Together these used 3.1 vCPU-hours."]}}